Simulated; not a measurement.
{"formula": "Ti2PtN", "space_group": "Cmcm", "property": "Bader charges", "method": {"name": "r²SCAN, with Bader's analysis of the density", "program": "our DFT code", "known_error": "In our tests on over 100 crystals, our DFT code's and VASP's mean charges of an element differed by 0.01 e in the median, and by about 0.3 e at most, in perchlorates, where our DFT code's match a calculation with all the electrons."}, "notes": ["Sites are numbered by element in the order of the structure's list, and are given only where an element's atoms differ by 0.05 e or more.", "A Bader charge is not an oxidation state: in a salt it's usually smaller, and in an alloy it also counts how the atoms share the space.", "Our own script averages the atoms' charges, and gives any maximum of the density on a bond between two like atoms of a non-metal or metalloid to those atoms.", "Electrons between the atoms, as in an electride, count as an atom's unless the density has a maximum there.", "The values leave out spin–orbit coupling."], "structure": {"cell": {"a": 2.904, "b": 16.254, "c": 4.282}, "sites": [["Ti", "4c", 0, 0.1089, 0.25], ["Ti", "4c", 0, 0.2874, 0.25], ["Pt", "4c", 0, 0.4498, 0.25], ["N", "4c", 0, 0.6998, 0.25]], "relaxed_in": "r²SCAN", "starting_structure": "a calculated one from the Alexandria database"}, "values": {"mean_charges_e": {"Ti": 1.58, "Pt": -1.27, "N": -1.89}, "charges_of_unlike_sites_e": {"Ti1": 1.62, "Ti2": 1.54}, "mean_basin_volumes_Å3": {"Ti": 9.1, "Pt": 21.1, "N": 11.1}}, "ground_state": {"method": "r²SCAN", "program": "our DFT code", "energy_above_hull_meV_per_atom": 22, "magnetic_order": "none"}, "run_times": {"this_property": ["Our DFT code, r²SCAN single point with Bader charges (8 atoms, 960 k-points): 31 s on 4 vCPUs (AMD EPYC)."]}}